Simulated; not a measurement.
{"title": "A matched pair for the selective deposition of HfO₂: Hf(MeCp)₂Me(OMe), with no inhibitor, on Si₃N₄ and on SiO₂", "precursor": "Hf(MeCp)₂Me(OMe) [methoxo(methyl)bis(methylcyclopentadienyl)hafnium]", "series": ["Selective deposition: Hf(MeCp)₂Me(OMe) [methoxo(methyl)bis(methylcyclopentadienyl)hafnium], with no inhibitor, on two surfaces. The first is each member in turn, and the second is amorphous SiO₂ with 4.1 OH per nm²", "Selective deposition: each precursor, with no inhibitor, on two surfaces. The first is amorphous Si₃N₄ with 4.3 NH₂ and 4.3 NH per nm², and the second is amorphous SiO₂ with 4.1 OH per nm²"], "method": "Plane-wave PAW DFT, on periodic slabs. Learned potentials quenched any glass and proposed the poses and paths, and r²SCAN+rVV10 refined the lowest, so it gives the structures, bond lengths and charges. The other functionals' energies are single points on those structures, with hybrids only where the slab has a gap. A lower pose or path may exist, and only a few sorts of first reaction were searched.", "known_errors": "Such calculations failed our test of whether they predict a measured selectivity. A kinetic rule, which we fixed beforehand, turned their energies into a call of growth on one surface, on the other, or with no selectivity. It was right for 22 of 50 published cases (44%), where always saying “no selectivity” is right for 25. Of the 25 selective cases it got 6 and had 3 backwards, and it called 9 of the other 25 selective. Where all the functionals agreed it was right for 19 of 38. On 24 further cases it got 11, as does that same guess. This tests the slabs, the energies and that rule together, and says nothing of any one energy's accuracy. The simpler comparisons of rates that are given here weren't tested themselves, and neither they nor the methods' agreement should be read as a forecast of whether or where a film grows. Each surface is one small, ideal patch, which is taken to stay as it is. A rate is that of the most reactive site that was found, however scarce, so a face with few such sites can seem as reactive as one with many. Steps, grain boundaries, dirt, later reactions, the precursor's decomposition in the gas and the growth of nuclei are left out, so a ratio of first steps' rates isn't a film's selectivity. This method's transition states missed our check against measurements: r²SCAN+rVV10 put 18 of 19, mostly of small molecules on silicon and metals, lower against the gas than experiments do, and was off by 0.38 eV on average (76% of their mean size, or 3.7 decades in a rate at 250 °C), and rev-vdW-DF2 by 0.30 eV (59%). A second check judged r²SCAN+rVV10's mean errors by pass marks that we fixed beforehand. Its measurements are mostly of small molecules, and its desorptions mostly of weakly bound ones, near 200 K. The 55 free-energy barriers to desorption from metals were 22% off, mostly too high, which passes, but is no better than guessing one value for all (rev-vdW-DF2 was 30% off, mostly too low, and misses). Without Au and Ag r²SCAN+rVV10's error is 32%, which would miss. The 31 on bare oxides and graphite were 18% off, which passes (rev-vdW-DF2 was 29% off, and misses). The 20 prefactors of desorption were 1.5 decades off, mostly too high, which only just passes, but is no better than guessing one value for all. The 16 free-energy barriers to a first reaction on metals were 26% off, mostly too low, which misses (rev-vdW-DF2 was 26% off, mostly too low, and misses). The 14 free-energy barriers to a layer's decomposition on metals were 51% off, mostly too high, which misses, and is no better than guessing one value for all (rev-vdW-DF2 was 50% off, and misses). The worst was four times too high, in a perfect layer that left its fragments no free site, and 3 more layers gave no value. The 10 chances that a precursor reacts at a collision were 4.2 decades off, too high in 8, which misses, and is no better than guessing one value for all (rev-vdW-DF2 was 4.0 decades off, too high in 8, and misses). About half of those references are our estimates from the dose that saturates a face, whereas the calculation is for its best site. The 12 chances that H₂ or CH₄ reacts at a collision with a metal were 1.6 decades off, too high in 12, which passes (rev-vdW-DF2 was 1.0 decades off, too high in 10, and passes). The 43 full layers' densities were 27% off, which misses. On metals the outcome was right for 42 of 43 molecules that react on heating, and 18 of 27 that leave whole, which misses. Another 5 of its slowest cases hadn't ended. No rate was checked for a precursor of Mo, Ru or Hf, on a native oxide, or for any precursor on a layer. The Si₃N₄ slab isn't in its lowest form. The values here count from the slab as it was prepared, unless they say otherwise. The SiO₂ slab isn't in its lowest form. The values here count from the slab as it was prepared, unless they say otherwise.", "definitions": "Energies are electronic ones, in eV, with no zero-point term. A binding energy, a top and a reaction energy count from the surface and the molecule apart, and are negative where they lie lower. A reaction's top is its highest saddle, or what stands in for one, and its products may lie higher still. Its barrier is that top above the whole molecule's bound state, as it's given. No barrier was searched between that state and the gas or a path's start, so the desorption barrier is taken as the binding's size. A reaction's values are those of the site where its path was followed, and its product may lie lower at another. A table of the fastest reaction's rates takes each method's own fastest at each temperature. A star marks what is bound to the surface, and ·H a molecule or ligand that has taken up a hydrogen.", "rates": {"about": "Rates are by transition-state theory, from each named method's energies on r²SCAN+rVV10's structures, with a value for each temperature. The spread is the range of the methods' logarithms. rev-vdW-DF2 and optB88-vdW are close kin, so their agreement shows little. Gases are ideal, with their translation, rigid rotation, symmetry number and spin. Calculated vibrations are r²SCAN+rVV10's harmonic ones, of the whole molecule and of the surface's light atoms that it engages. A small imaginary one counts as real, and any under 50 cm⁻¹ is raised to that. Estimated vibrations come from a rule of ours, which turns a gas's rigid motions into soft vibrations and is fitted to calculated ones, so their prefactors are only typical ones. On 919 calculated states, most of them outside that fit, it misses the free energy's thermal part by 12% on average (about 13-fold in a rate at 280 °C), and by far more with bulky ligands, so it's shifted to match a like calculated state where there is one. Every site is taken to cover 0.2 nm², to match the calculated one, to ignore its neighbours and to trap each molecule that strikes it while it's empty. Desorption follows from that by detailed balance. “At once” marks a constant over kT/h, about 10¹³ s⁻¹, where this theory fails and no spread is given. A reaction's rate is how fast an unreacted site is converted for good, if that were its only reaction. A product can fall back until its by-product leaves, or until a further step uses it up, which is assumed to take a second. Only the time that a site spends unreacted is counted, so a rate can exceed that step's. The rate includes the wait for a molecule, so it can't exceed the collisions, and methods that all reach that limit may still differ on the barrier. Tunnelling, other conformers and a weakly bound molecule's free gliding are left out, so the spread isn't the whole error. These are single steps on an ideal face, and not rates of growth.", "celsius": [150, 250, 350], "pressures_Pa": {"precursor": 10}}, "surfaces": {"Si₃N₄": {"is": "amorphous Si₃N₄ with 4.3 NH₂ and 4.3 NH per nm²", "note": "This is one patch of 1.2 nm² of one glass, whose sites differ from each other and from other patches'. Its top has tetrahedra that share an edge, which may be unusually reactive.", "slab's_band_edges_from_the_vacuum_eV": {"r²SCAN+rVV10": {"highest_filled": -4.53, "lowest_empty": -0.76}, "HSE06-D3(BJ)": {"highest_filled": -5.15, "lowest_empty": -0.75}}}, "SiO₂": {"is": "amorphous SiO₂ with 4.1 OH per nm²", "note": "This is one patch of 1.5 nm² of one glass, whose sites differ from each other and from other patches'. It has strained small rings, and hollows about 5 Å deep.", "its_form_here": "These are the values of another form of the surface, 0.02 eV below the prepared one in r²SCAN+rVV10, to which it relaxed once a molecule was taken off.", "slab's_band_edges_from_the_vacuum_eV": {"r²SCAN+rVV10": {"highest_filled": -7.93, "lowest_empty": -1.73}, "HSE06-D3(BJ)": {"highest_filled": -8.87, "lowest_empty": -1.54}}}}, "precursor_on_the_clean_surfaces": {"Si₃N₄": {"cell": "1.16 nm², 105 atoms before the gas, 1×1 k-points and 540 eV", "whole_molecule": {"held_by": "1 hydrogen bond between its O and the face's H", "shortest_distances_Å": {"its O to the face's H": 2.02}, "bader_charge_of_the_bound_molecule_e": 0.0, "binding_energy_eV": {"r²SCAN+rVV10": -1.04, "rev-vdW-DF2": -0.92, "optB88-vdW": -1.24, "HSE06-D3(BJ)": -1.2, "ωB97M-V": -1.17, "spread": "0.32 eV (31%)"}, "vibrations": "calculated", "desorption": {"log10_prefactor_per_second_at_250_C": 19.7, "log10_rate_constant_per_second": {"r²SCAN+rVV10": [8.5, 10.7, 12.1], "rev-vdW-DF2": [10.1, 11.9, "at once"], "optB88-vdW": [6.3, 8.8, 10.6], "HSE06-D3(BJ)": [6.7, 9.2, 10.9], "ωB97M-V": [7.0, 9.5, 11.1], "spread": [3.8, 3.1, null]}}}, "fastest_reaction_by_r²SCAN+rVV10_at_250_C": {"equation": "N–H* + Hf(MeCp)₂Me(OMe) → N–Hf(MeCp)₂Me* + MeOH", "sort": "exchange of its OMe with the face's N–H", "lengths_at_its_top_Å": {"N–H, parting": 1.39, "H–O, forming": 1.12, "Hf–N, forming": 2.31}, "barrier_eV": {"r²SCAN+rVV10": 0.96, "rev-vdW-DF2": 0.99, "optB88-vdW": 1.0, "HSE06-D3(BJ)": 0.95, "ωB97M-V": 0.99, "spread": "0.05 eV (5%)"}, "top_eV": {"r²SCAN+rVV10": -0.08, "rev-vdW-DF2": 0.08, "optB88-vdW": -0.23, "HSE06-D3(BJ)": -0.25, "ωB97M-V": -0.18, "spread": "0.33 eV"}, "reaction_energy_with_the_by_product_in_the_gas_eV": {"r²SCAN+rVV10": -0.12, "rev-vdW-DF2": -0.03, "optB88-vdW": -0.28, "HSE06-D3(BJ)": -0.44, "ωB97M-V": -0.35, "spread": "0.41 eV (342%)"}, "desorption_barrier_of_the_by_product_eV": {"r²SCAN+rVV10": 0.32, "rev-vdW-DF2": 0.24, "optB88-vdW": 0.33, "HSE06-D3(BJ)": 0.27, "ωB97M-V": 0.28, "spread": "0.09 eV (28%)"}, "vibrations": "calculated", "log10_prefactor_per_second_at_250_C": 10.8}, "log10_rate_of_the_fastest_reaction_per_site_per_second": {"r²SCAN+rVV10": [-4.4, -4.5, -4.6], "rev-vdW-DF2": [-6.2, -6.0, -5.9], "optB88-vdW": [-2.6, -3.0, -3.4], "HSE06-D3(BJ)": [-2.4, -2.9, -3.3], "ωB97M-V": [-3.2, -3.6, -3.8], "spread": [3.8, 3.1, 2.6]}, "other_reactions": [{"equation": "N–H* + Hf(MeCp)₂Me(OMe) → N–Hf(MeCp)₂(OMe)* + CH₄", "r²SCAN+rVV10": {"top_eV": 0.02, "reaction_energy_with_the_by_product_in_the_gas_eV": -1.95}}]}, "SiO₂": {"cell": "1.45 nm², 101 atoms before the gas, 1×1 k-points and 540 eV", "whole_molecule": {"held_by": "1 hydrogen bond between its O and the face's H", "shortest_distances_Å": {"its O to the face's H": 1.56}, "its_most_stretched_bond": "Hf–O, by 4%", "bader_charge_of_the_bound_molecule_e": 0.09, "binding_energy_eV": {"r²SCAN+rVV10": -1.55, "rev-vdW-DF2": -1.45, "optB88-vdW": -1.84, "HSE06-D3(BJ)": -1.7, "ωB97M-V": -1.61, "spread": "0.39 eV (25%)"}, "vibrations": "calculated", "desorption": {"log10_prefactor_per_second_at_250_C": 20.0, "log10_rate_constant_per_second": {"r²SCAN+rVV10": [2.6, 6.0, 8.2], "rev-vdW-DF2": [3.8, 6.9, 9.0], "optB88-vdW": [-0.9, 3.1, 5.8], "HSE06-D3(BJ)": [0.8, 4.5, 6.9], "ωB97M-V": [1.9, 5.4, 7.7], "spread": [4.7, 3.8, 3.2]}}}, "fastest_reaction_by_r²SCAN+rVV10_at_250_C": {"equation": "O–H* + Hf(MeCp)₂Me(OMe) → O–Hf(MeCp)₂(OMe)* + CH₄", "doubts": ["Some of these results are doubtful; see the notes after them."], "sort": "exchange of its Me with the face's O–H", "lengths_at_its_top_Å": {"O–H, parting": 1.29, "Hf–C, parting": 2.41, "H–C, forming": 1.38, "Hf–O, forming": 3.57}, "barrier_eV": {"r²SCAN+rVV10": 0.81, "rev-vdW-DF2": 0.73, "optB88-vdW": 0.78, "HSE06-D3(BJ)": 0.91, "ωB97M-V": 1.0, "spread": "0.27 eV (33%)"}, "top_eV": {"r²SCAN+rVV10": -0.73, "rev-vdW-DF2": -0.72, "optB88-vdW": -1.06, "HSE06-D3(BJ)": -0.8, "ωB97M-V": -0.61, "spread": "0.45 eV (62%)"}, "reaction_energy_with_the_by_product_in_the_gas_eV": {"r²SCAN+rVV10": -2.88, "rev-vdW-DF2": -2.74, "optB88-vdW": -3.15, "HSE06-D3(BJ)": -2.94, "ωB97M-V": -2.95, "spread": "0.41 eV (14%)"}, "desorption_barrier_of_the_by_product_eV": "The products lie under 0.1 eV higher apart than where the path ended, which may be a strained state.", "vibrations": "calculated and estimated", "log10_prefactor_per_second_at_250_C": 12.4, "notes_on_the_results": {"doubts": ["Another proposed path, which might be lower, came to nothing in DFT."]}}, "log10_rate_of_the_fastest_reaction_per_site_per_second": {"r²SCAN+rVV10": [3.4, 3.3, 2.2], "rev-vdW-DF2": [3.9, 3.1, 2.1], "optB88-vdW": [3.7, 4.1, 4.0], "HSE06-D3(BJ)": [2.4, 3.6, 2.7], "ωB97M-V": [2.5, 2.9, 1.7], "spread": [1.5, 1.2, 2.3]}, "other_reactions": [{"equation": "O–H* + Hf(MeCp)₂Me(OMe) → O–Hf(MeCp)₂Me* + MeOH", "r²SCAN+rVV10": {"top_eV": -0.81, "reaction_energy_with_the_by_product_in_the_gas_eV": -1.07}}]}}, "comparison": {"about": "These are calculated steps on ideal slabs, and no forecast of whether or where a film grows, even where the methods agree. A rule that we built on such steps called 22 of 50 published cases of selective deposition rightly (44%), where always saying “no selectivity” gets 25. What follows comes from the same states as the rates above. The precursor's uptake is how often an empty site gains it for at least a second. Where the bound molecule stays that long, every collision is assumed to count, less any that a calculated saddle before that state turns back. Otherwise it's the collisions times the chance of its likeliest reaction that leaves its central atom there. It has a range where a product can fall back or carry that atom off, or where the whole molecule, if it ignored its neighbours, would fill most sites but leaves within a second, as the further step that uses that state up takes a second or no time. Where r²SCAN+rVV10 has a by-product leave within that second, its calculated exit is the further step, and gives no range.", "log10_of_the_precursor's_uptake_on_Si₃N₄_over_that_on_SiO₂": {"r²SCAN+rVV10": [-8.4, -7.8, -6.8], "rev-vdW-DF2": [-10.3, -9.2, -7.9], "optB88-vdW": [-6.7, -7.1, -7.3], "HSE06-D3(BJ)": [-6.5, -6.6, -6.0], "ωB97M-V": [-7.2, -6.5, -5.5], "spread": [3.8, 2.7, 2.4]}, "at_250_C": "By r²SCAN+rVV10, on Si₃N₄ the precursor is taken up by reacting (N–H* + Hf(MeCp)₂Me(OMe) → N–Hf(MeCp)₂Me* + MeOH), at about 10^-5 s⁻¹. On SiO₂ the precursor is taken up by reacting (O–H* + Hf(MeCp)₂Me(OMe) → O–Hf(MeCp)₂(OMe)* + CH₄), at about 10^3 s⁻¹. Its calculated uptake is at least tenfold faster on SiO₂ by all 5 methods."}, "run_times": {"about": "Measured hours of all the calculations that this pair draws on, most of which other records share. A card is a GPU.", "programs": ["dft", "dft", "PET-MAD-S 1.6.0", "simple-dftd3 1.7"], "r²SCAN+rVV10": {"core_hours": 187.83}, "rev-vdW-DF2": {"core_hours": 4.35}, "optB88-vdW": {"core_hours": 4.64}, "HSE06-D3(BJ)": {"core_hours": 0.14, "card_hours": 0.09}, "ωB97M-V": {"core_hours": 0.37, "card_hours": 0.21}, "searches, and other runs": {"core_hours": 115.48, "card_hours": 0.14}}}